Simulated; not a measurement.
{"formula": "Ti7In5", "space_group": "C2/m", "property": "orbital make-up of the electronic states", "method": {"name": "r²SCAN, with Löwdin's projections of the states", "program": "our DFT code", "known_error": "In our tests on 61 crystals, our DFT code and VASP agreed within 0.05 eV on a centre and 1 point on a share nine times in ten, but another choice of orbitals often changes a share by 10 to 60% of itself, and typically moves a centre by 0.1 eV, or by 0.3 for an early metal's d and 0.7 for a metal's p."}, "notes": ["Our DFT code projects the states on free atoms' orbitals, made orthogonal by Löwdin's method, and our own script averages over energy, so counts and shares are approximate.", "A shell's centre is the mean energy of the middle 80% of its filled states, over all its element's atoms, and its marks are the means around their 10% and 90% points. Its count includes its share of the bonds, so a formally empty shell has one too.", "Energies are from the Fermi level, and states are counted down to −17 eV. A shell may have gaps between its marks, so its centre is a mean and needn't be a level. Weight in a distant band can pull a mark far out, and the centre too.", "Densities of states are of both spins, and are converged to about 5%, except beside narrow peaks and in dips. Those at the Fermi level are averaged over about 0.1 eV, so beside a steep edge they take in its tail.", "The rest of the states lies in shells that aren't named, such as most elements' outer s, or in no orbital, as between the atoms. Most metals' empty p shells aren't projected on, so their neighbours' counts and shares take in part of that weight.", "These states are calculated without spin–orbit coupling, which would split In 5p.", "The remaining notes are on the crystal's structure and ground state.", "r²SCAN can give a metal moments that are too large, or that the real one lacks, and can choose the wrong order."], "caution": "The crystal's structure or ground state is in some doubt; see the notes after the results.", "structure": {"cell": {"a": 13.224, "b": 4.041, "c": 9.744, "beta": 117.65}, "sites": [["Ti", "2a", 0, 0, 0], ["Ti", "4i", 0.0807, 0, 0.7389], ["Ti", "4i", 0.1592, 0, 0.4829], ["Ti", "4i", 0.4147, 0, 0.7509], ["In", "2d", 0, 0.5, 0.5], ["In", "4i", 0.2494, 0, 0.264], ["In", "4i", 0.3417, 0, 0.0093]], "relaxed_in": "r²SCAN", "starting_structure": "a calculated one from the Alexandria database"}, "values": {"filled_shells": {"Ti 3d": {"electrons_per_atom": 2.9, "centre_eV": -1.18, "lower_mark_eV": -3.3, "upper_mark_eV": -0.3}, "In 5s": {"electrons_per_atom": 1.1, "centre_eV": -6.03, "lower_mark_eV": -8.6, "upper_mark_eV": -2.5}, "In 5p": {"electrons_per_atom": 2.4, "centre_eV": -2.92, "lower_mark_eV": -6.7, "upper_mark_eV": -0.7}}, "states_at_the_fermi_level_per_eV_per_atom": 0.71, "mean_states_per_eV_per_atom_in_ranges_from_the_fermi_level": {"−1.5 to 0 eV": 1.05, "−0.3 to 0 eV": 0.76, "0 to 0.3 eV": 0.67, "0 to 1.5 eV": 0.94}, "shares_at_the_fermi_level_percent": {"Ti 3d": 78, "In 5p": 16, "In 5s": 1, "the rest": 5}, "states_at_the_fermi_level_per_eV_per_atom_of_its_element": {"Ti 3d": 0.94, "In 5s": 0.025, "In 5p": 0.27}}, "ground_state": {"method": "r²SCAN", "program": "our DFT code", "energy_above_hull_meV_per_atom": 97, "magnetic_order": "antiferromagnetic", "kind_of_order_is_decided_in_this_method": false}, "notes_on_the_results": {"notes": ["Within 1.5 eV of the Fermi level the density of states, per eV and atom and averaged over about 0.1 eV, is highest (1.40) at −0.65 eV. It stays above half of that from −1.53 to +0.03 eV, which reaches beyond those 1.5 eV. Within 1.5 eV of the Fermi level it is lowest (0.59) at +0.10 eV.", "The remaining notes are on the crystal's structure and ground state.", "The magnetic order is undecided, since the lowest states are too close to rank with confidence."]}, "run_times": {"this_property": ["Our DFT code, r²SCAN single point with density of states (24 atoms, 9×9×9 k-mesh, 17×17×17 k-mesh for the density of states, spin-polarised): 27 min on 16 vCPUs (AMD EPYC)."]}}